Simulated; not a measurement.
{"formula": "K6Yb3P5S20", "space_group": "C2/c", "property": "a calculation that gave no result", "of": "relaxed structure and ground state", "method": {"name": "PBEsol", "program": "dft", "in_general": "The crystal is relaxed with density functional theory in a plane-wave PAW code, using PBEsol, a GGA functional, with spin. DFT starts from a learned potential's guess (PET-MAD or PET-OMat) where that lies near the starting structure, and from the starting structure too where the guess goes far. A few collinear magnetic orders are tried wherever a moment survives, and the relaxation keeps the starting symmetry unless such an order lowers it. All this is at 0 K, for perfectly ordered crystals, without zero-point energy, spin–orbit coupling, a Hubbard U or long-range dispersion forces."}, "notes": ["Its times may leave out other runs that it had begun."], "structure": {"relaxed_in": null, "starting_structure": "a measured one from the Crystallography Open Database", "before_relaxation": {"space_group": "C2/c", "cell": {"a": 27.12, "b": 12.551, "c": 25.193, "beta": 118.94}, "sites": [["K", "8f", 0.0308, 0.1786, 0.0217], ["K", "8f", 0.0686, 0.2107, 0.2303], ["K", "8f", 0.0722, 0.2054, 0.732], ["K", "8f", 0.1682, 0.3326, 0.577], ["K", "8f", 0.1779, 0.4018, 0.3624], ["K", "8f", 0.2178, 0.2899, 0.0736], ["Yb", "8f", 0.0141, 0.4903, 0.8775], ["Yb", "8f", 0.125, 0.0062, 0.4374], ["Yb", "8f", 0.2327, 0.0302, 0.2434], ["P", "8f", 0.0674, 0.2624, 0.4078], ["P", "8f", 0.0831, 0.2621, 0.9056], ["P", "8f", 0.1267, 0.4623, 0.69], ["P", "8f", 0.1697, 0.0006, 0.5947], ["P", "8f", 0.1773, 0.0278, 0.3362], ["S", "8f", 0.021, 0.1267, 0.3848], ["S", "8f", 0.0341, 0.1338, 0.8969], ["S", "8f", 0.0454, 0.356, 0.4604], ["S", "8f", 0.0503, 0.3509, 0.332], ["S", "8f", 0.0505, 0.3483, 0.8263], ["S", "8f", 0.0679, 0.3733, 0.6204], ["S", "8f", 0.0821, 0.4445, 0.2177], ["S", "8f", 0.0863, 0.3658, 0.9706], ["S", "8f", 0.0935, 0.0479, 0.5278], ["S", "8f", 0.0951, 0.0302, 0.3158], ["S", "8f", 0.1503, 0.2248, 0.4515], ["S", "8f", 0.1599, 0.2024, 0.9277], ["S", "8f", 0.163, 0.1311, 0.1393], ["S", "8f", 0.1736, 0.4496, 0.1634], ["S", "8f", 0.1819, 0.3695, 0.7601], ["S", "8f", 0.1911, 0.1003, 0.7954], ["S", "8f", 0.1958, 0.1628, 0.3013], ["S", "8f", 0.2087, 0.1166, 0.6585], ["S", "8f", 0.2154, 0.0325, 0.0523], ["S", "8f", 0.2264, 0.0249, 0.4279]]}}, "notes_on_the_results": {"notes": ["It was stopped before it finished."]}, "run_times": {"this_calculation": ["The learned potential PET-MAD, first guess at the structure, which DFT may not use (136 atoms): 44 s on 4 vCPUs (AMD EPYC).", "PBEsol single point, 11 runs (136 atoms): from 4.1 min (12 k-points, light settings) to 2.7 h (12 k-points, spin-polarised, light settings) on 16 vCPUs, summing to 8.6 h.", "PBEsol single point, 33 runs (136 atoms, spin-polarised): from 5.0 min (3 k-points) to 3.0 h (12 k-points, light settings) on 32 vCPUs, summing to 61 h.", "PBEsol relaxation (136 atoms, 9 k-points, spin-polarised, 5 steps): 64 min on 16 vCPUs (AMD EPYC).", "PBEsol relaxation (136 atoms, 12 k-points, spin-polarised, 8 steps): 18 h on 32 vCPUs (Intel Xeon).", "PBEsol relaxation, with its SCF unconverged (136 atoms, 12 k-points, spin-polarised): 59 min on 16 vCPUs (AMD EPYC).", "PBEsol single point, with its SCF unconverged, 57 runs (136 atoms, 12 k-points, spin-polarised, light settings): 26 min to 3.8 h each on 16 vCPUs, summing to 82 h.", "PBEsol single point, out of memory, 6 runs (136 atoms, 12 k-points, spin-polarised, light settings): 1 to 4 s each on 32 vCPUs (AMD EPYC), summing to 10 s.", "Together these used 4006 vCPU-hours."]}}